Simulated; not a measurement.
{"formula": "MgS", "space_group": "R3m", "property": "Pockels effect", "method": {"name": "r²SCAN perturbation theory for χ⁽²⁾, the Raman tensors, the Born charges and the vibrations at Γ, in a clamped cell at 0 K and at low optical frequency", "program": "The DFT code, with our own scripts for combining those by Veithen, Gonze and Ghosez's formula", "known_error": "In our tests on ten bulk crystals with gaps over 1.5 eV in r²SCAN, a main entry was typically 16% from the measured one and 0.6 to 1.3 times it, but three or four times off against films of AlN and GaN, and other entries were rougher."}, "notes": ["r is in Voigt's notation, with x along a and z along c. Symmetry gives the entries that aren't listed, and all change sign in the inverted crystal.", "Each largest value is over all polarisations of the light and directions of the field. The field's sense, which isn't given, is the one that makes r positive, and its parts' signs follow that.", "A field E changes the refractive index n by −n³rE/2.", "The remaining notes are on the crystal's structure and ground state.", "The gap in r²SCAN is typically 20 to 30% too narrow, by our tests."], "structure": {"cell": {"a": 4.015, "c": 39.012}, "sites": [["Mg", "3a", 0, 0, 0], ["Mg", "3a", 0, 0, 0.1662], ["Mg", "3a", 0, 0, 0.4164], ["Mg", "3a", 0, 0, 0.5831], ["S", "3a", 0, 0, 0.1033], ["S", "3a", 0, 0, 0.3536], ["S", "3a", 0, 0, 0.5201], ["S", "3a", 0, 0, 0.937]], "relaxed_in": "r²SCAN", "starting_structure": "a calculated one from the Alexandria database"}, "values": {"largest_r_pm_per_V": 0.92, "largest_n3r_pm_per_V": 6.74, "largest_n3r_over_the_permittivity_along_the_field_pm_per_V": 1.04, "of_the_largest_r": {"light_polarised": "along c", "field": "along c", "electrons_part_pm_per_V": -0.17, "ions_part_pm_per_V": 1.09, "clamped_permittivity_along_the_field": 6.46, "vibrations_that_give_most": [{"frequency_cm-1": 329, "part_pm_per_V": 1.07, "kinetic_energy": "57% on Mg and 43% on S"}]}, "r_pm_per_V": {"r33": -0.92, "r13": 0.25, "r51": 0.21, "r22": 0.11}, "electrons_parts_pm_per_V": {"r33": 0.17, "r13": -0.2, "r51": -0.2, "r22": -0.17}, "ions_parts_pm_per_V": {"r33": -1.09, "r13": 0.45, "r51": 0.41, "r22": 0.29}, "refractive_indices_for_light_polarised": {"across c": 1.936, "along c": 1.946}}, "measured": ["Measured on MgS (B1, Fm-3m): refractive index 2.271 (at 589 nm).", "Measured on MgS (Fm-3m): refractive index 2.271 (at 589 nm, 298 K).", "Measured on MgS (halite structure, Fm-3m): refractive index 2.27 (at 589 nm).", "Measured on MgS (Fm-3m): refractive index 2.268 (at 589 nm, 298 K)."], "ground_state": {"method": "r²SCAN", "program": "dft", "energy_above_hull_meV_per_atom": 27, "magnetic_order": "none"}, "notes_on_the_results": {"notes": ["The electrons' response keeps r²SCAN's own gap, which is about 4.1 eV on its k-mesh, though a mesh can miss the band edges. The cell is clamped, as above its acoustic resonances, so the part that a piezoelectric strain adds is left out.", "The product n³r is largest for about the same light and field as r.", "The ratio of n³r to the clamped permittivity along the field is largest for about the same light and field as r.", "The remaining notes are on the crystal's structure and ground state.", "The crystal lies 27 meV per atom above another structure of this formula, a measured one (COD 9008672) in space group Fm-3m."]}, "run_times": {"this_property": ["r²SCAN DFPT Raman tensors and χ⁽²⁾ with their ground state (8 atoms, 16 k-points, 128-point k-mesh for the density and further k-points of its own for the field's response): 47 s on 16 vCPUs (AMD EPYC).", "r²SCAN DFPT Γ-point phonons, permittivity and Born charges with their ground state (8 atoms, 64 k-points, further k-points of its own for the field's response): 19 s on 16 vCPUs (AMD EPYC).", "Together these used 18 vCPU-minutes."]}}